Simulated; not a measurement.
{"formula": "Zr2FePtBi2", "space_group": "I-42d", "property": "band gap under pressure", "method": {"name": "r²SCAN, from cells of slightly less and more volume with the shape and atoms relaxed, at 0 K", "program": "dft", "known_error": "In our tests of r²SCAN on nine mostly stiff crystals without moments, the gap's dE/d ln V was on average 1.0 eV from the measured one and its dE/dP 7 meV per GPa, though a soft crystal's error per GPa can be many times that."}, "notes": ["The slopes leave out spin–orbit coupling, which can change them.", "The remaining notes are on the crystal's structure and ground state.", "r²SCAN puts the magnetic metals Cr, Fe and Co too low in energy beside many of their compounds, so one that has been made can seem unstable, most of all where that element is among its competing phases."], "caution": "The crystal's structure or ground state is in some doubt; see the notes after the results.", "values": {"gap_slope_with_pressure_meV_per_GPa": 58.3, "gap_slope_with_log_volume_eV": -7.61, "least_direct_gap_slope_with_log_volume_eV": -8.07, "hydrostatic_bulk_modulus_GPa": 130}, "structure": {"cell": {"a": 6.374, "c": 12.62}, "sites": [["Zr", "8d", 0.2437, 0.25, 0.125], ["Fe", "4a", 0, 0, 0], ["Pt", "4b", 0, 0, 0.5], ["Bi", "8d", 0.7707, 0.25, 0.125]], "relaxed_in": "r²SCAN", "starting_structure": "a calculated one from the Open Quantum Materials Database"}, "ground_state": {"method": "r²SCAN", "program": "dft", "energy_above_hull_meV_per_atom": 71, "band_gap_eV": 0.92, "band_gap_with_spin_orbit_eV": 0.93, "magnetic_order": "none"}, "notes_on_the_results": {"notes": ["With 2% less and more volume (steps of 0.02 in ln V), and the shape and atoms relaxed, the pressure changes by +2.73 and −2.49 GPa, which is a bulk modulus of 130 GPa. Each 1% of volume changes a by 0.33% and c by 0.34%.", "The r²SCAN gap changes by +155 meV when squeezed and by −150 meV when stretched, so dE/d ln V is −7.61 eV and dE/dP is 58.3 meV per GPa.", "The least direct gap changes by +163 meV when squeezed and by −160 meV when stretched, so its dE/d ln V is −8.07 eV and its dE/dP is 61.8 meV per GPa.", "The remaining notes are on the crystal's structure and ground state.", "Spin–orbit coupling narrows the gap in r²SCAN little, if at all. In our tests on such compounds of Pb, Bi or Po, that gap was typically 20 to 30% narrower than HSE06's, which may itself be too wide."]}, "run_times": {"this_property": ["r²SCAN relaxation in a fixed cell, 5 runs (12 atoms, 147 k-points): from 10 s (1 step) to 41 s (4 steps) on 16 vCPUs (AMD EPYC), summing to 1.8 min.", "r²SCAN single point with band energies, 3 runs (12 atoms, bands at 32 k-points): from 19 s (36 k-points) to 27 s (5×5×5 k-mesh) on 4 vCPUs (AMD EPYC), summing to 70 s.", "Together these used 33 vCPU-minutes."]}}